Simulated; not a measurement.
{"formula": "RbAgSe4", "space_group": "P2_12_12_1", "property": "point defect", "of": {"defect": "interstitial H"}, "method": {"name": "DD-RSH-CAM supercell at one k-point, with the atoms held where r²SCAN+rVV10 left them after a search in PBEsol, and corrected for its size", "program": "VASP 6.6.1, with our DFT code for the band gap and the permittivities, and pydefect 0.10.1 for the correction"}, "notes": ["Charges from +1 to −1 were calculated, in a supercell of 48 atoms whose images lie 10.6 Å apart. There, at one mean-value k-point, away from Γ, VASP relaxed eleven defect structures with PBEsol, and then, with r²SCAN+rVV10, the best at each charge that the defect held. A relaxation stops, often at its first step in the second functional, once it is predicted to gain under 4 meV more in the first or 8 meV in the second, and that gain is counted. One that runs out of steps may have up to 50 meV left. The size correction (after Kumagai and Oba) uses a static permittivity of 8.6 to 9.8 by axis.", "Only its likeliest places were calculated, so a lower one may have been missed. Only the nearest neighbours are listed, so longer bonds may be left out.", "The remaining notes are on the crystal's structure and ground state.", "r²SCAN+rVV10 puts Cu's and Ag's filled d levels too high, so such a compound's gap is typically 0.6 to 1.1 eV too narrow, and can close."], "values": {"host_band_gap_eV": 2.29, "stable_charges": [1, -1], "further_charges_may_be_stable": true, "transition_levels": [{"charges": "+1/-1", "above_valence_band_eV": 1.07, "below_conduction_band_eV": 1.23}]}, "structure": {"cell": {"a": 5.765, "b": 8.852, "c": 13.274}, "sites": [["Rb", "4a", 0.1654, 0.055, 0.3388], ["Ag", "4a", 0.0353, 0.1349, 0.0661], ["Se", "4a", 0.0873, 0.5799, 0.9227], ["Se", "4a", 0.1301, 0.6825, 0.6153], ["Se", "4a", 0.135, 0.3626, 0.8168], ["Se", "4a", 0.1917, 0.8617, 0.1034]], "relaxed_in": "r²SCAN+rVV10", "starting_structure": "a measured one from the Crystallography Open Database"}, "ground_state": {"method": "r²SCAN+rVV10", "program": "our DFT code", "energy_above_hull_meV_per_atom": 0, "magnetic_order": "none"}, "notes_on_the_results": {"notes": ["VASP then ran DD-RSH-CAM on three of the defect's structures and on the perfect cell, with the atoms held. Those are the states that were stable in r²SCAN or might become so, and the hybrid hasn't tested any other charge. The valence-band top is the perfect cell's highest level, moved by r²SCAN's step from its k-point to the true top, and the gap of 2.3 eV is DD-RSH-CAM's by our DFT code. DD-RSH-CAM's share of exact exchange falls from 100% at short range to 15% at long range, which is the inverse of the crystal's electronic permittivity, and is half way between at 0.4 Å.", "As the Fermi level rises through the gap, the defect's charge goes from +1 to −1. (+1/−1) lies 1.07 eV above the valence-band top and 1.23 eV below the conduction-band bottom. It takes more than one electron at once, but there the charge 0 lies 0.08 eV higher, so near that a negative U isn't shown.", "Counting from the valence-band top, the study from r²SCAN+rVV10's energies, in HSE06's gap of 1.9 eV, has (+1/0) at 0.75 eV; (0/−1) at 0.78 eV. That puts (+1/0) 1.20 eV and (0/−1) 1.16 eV below HSE06's conduction-band bottom.", "At a charge of +1, it has 1 Se at 1.50 Å. At a charge of −1, it has 1 Se at 1.48 Å."], "on_the_method": {"known_error": "This sort of defect wasn't checked systematically, but donors' levels deeper than 0.1 eV were 0.4 eV from measured ones on average, and anion vacancies' 0.2 eV."}}, "run_times": {"this_property": ["Our DFT code, r²SCAN DFPT permittivity and Born charges with their ground state (24 atoms, 36 k-points, further k-points of its own for the field's response): 2.2 min on 16 vCPUs (AMD EPYC).", "Our DFT code, RPA@r²SCAN dielectric matrix at one q-point with its ground state (24 atoms, 2 k-points, 2,826 empty bands, 100 eV screening cutoff): 3.9 min on 16 vCPUs (AMD EPYC).", "Our DFT code, DD-RSH-CAM single point (24 atoms, 16 k-points): 4.1 min on 32 vCPUs (AMD EPYC).", "Our DFT code, DD-RSH-CAM's screened stand-in single point with band energies (24 atoms, 16 k-points, bands at 3 k-points): 5.9 min on 32 vCPUs (AMD EPYC).", "Our DFT code, r²SCAN single point (24 atoms, 16 k-points): 30 s on 4 vCPUs (AMD EPYC).", "Our DFT code, r²SCAN single point (24 atoms, 60 k-points): 22 s on 16 vCPUs (AMD EPYC).", "Our DFT code, r²SCAN single point with band energies, 2 runs (24 atoms, 16 k-points): 21 s (bands at 21 k-points) and 38 s (bands at 43 k-points) on 16 vCPUs (AMD EPYC).", "Our DFT code, r²SCAN single point with band energies, 2 runs (24 atoms): 36 s (16 k-points, bands at 6 k-points) and 49 s (32 k-points, bands at 4 k-points) on 4 vCPUs (AMD EPYC).", "Our DFT code, HSE06 single point with band energies (24 atoms, 16 k-points, bands at 3 k-points): 4.8 min on 32 vCPUs (AMD EPYC).", "Our DFT code, r²SCAN DFPT Γ-point phonons, permittivity and Born charges with their ground state (24 atoms, 36 k-points, further k-points of its own for the field's response): 6.9 min on 16 vCPUs (AMD EPYC).", "pydefect, finite-size charge corrections, 13 runs: 2 s each on 4 vCPUs, summing to 26 s.", "Its runs, timed or not, include those on the perfect crystal, and the semilocal search for the defect's structures."]}}